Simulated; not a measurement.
{"title": "A matched pair for the selective deposition of TiO₂: TiCl₄, with aniline as the inhibitor, on Ru(0001) and on TiO₂", "precursor": "TiCl₄ [titanium tetrachloride]", "inhibitor": "aniline", "co-reactant": "H₂O [water]", "series": ["Selective deposition: each precursor, after aniline, on two surfaces. The first is bare Ru(0001), and the second is amorphous TiO₂ with 4.1 OH per nm²", "Selective deposition: TiCl₄ [titanium tetrachloride], after each inhibitor, on two surfaces. The first is bare Ru(0001), and the second is amorphous TiO₂ with 4.1 OH per nm²"], "method": "Plane-wave PAW DFT, on periodic slabs. Learned potentials quenched any glass and proposed the poses and paths, and r²SCAN+rVV10 refined the lowest, so it gives the structures, bond lengths and charges. The other functionals' energies are single points on those structures, with hybrids only where the slab has a gap. A lower pose or path may exist, and only a few sorts of first reaction were searched. On a layer those were up to three sorts at what is left of the surface, and one attack on the inhibitor.", "known_errors": "Such calculations failed our test of whether they predict a measured selectivity. A kinetic rule, which we fixed beforehand, turned their energies into a call of growth on one surface, on the other, or with no selectivity. It was right for 22 of 50 published cases (44%), where always saying “no selectivity” is right for 25. Of the 25 selective cases it got 6 and had 3 backwards, and it called 9 of the other 25 selective. Where all the functionals agreed it was right for 19 of 38. On 24 further cases it got 11, as does that same guess. This tests the slabs, the energies and that rule together, and says nothing of any one energy's accuracy. The simpler comparisons of rates that are given here weren't tested themselves, and neither they nor the methods' agreement should be read as a forecast of whether or where a film grows. Each surface is one small, ideal patch, which is taken to stay as it is. A rate is that of the most reactive site that was found, however scarce, so a face with few such sites can seem as reactive as one with many. Steps, grain boundaries, dirt, later reactions, the precursor's decomposition in the gas and the growth of nuclei are left out, so a ratio of first steps' rates isn't a film's selectivity. This method's transition states missed our check against measurements: r²SCAN+rVV10 put 18 of 19, mostly of small molecules on silicon and metals, lower against the gas than experiments do, and was off by 0.38 eV on average (76% of their mean size, or 3.7 decades in a rate at 250 °C), and rev-vdW-DF2 by 0.30 eV (59%). A second check judged r²SCAN+rVV10's mean errors by pass marks that we fixed beforehand. Its measurements are mostly of small molecules, and its desorptions mostly of weakly bound ones, near 200 K. The 55 free-energy barriers to desorption from metals were 22% off, mostly too high, which passes, but is no better than guessing one value for all (rev-vdW-DF2 was 30% off, mostly too low, and misses). Without Au and Ag r²SCAN+rVV10's error is 32%, which would miss. The 31 on bare oxides and graphite were 18% off, which passes (rev-vdW-DF2 was 29% off, and misses). The 20 prefactors of desorption were 1.5 decades off, mostly too high, which only just passes, but is no better than guessing one value for all. The 16 free-energy barriers to a first reaction on metals were 26% off, mostly too low, which misses (rev-vdW-DF2 was 26% off, mostly too low, and misses). The 14 free-energy barriers to a layer's decomposition on metals were 51% off, mostly too high, which misses, and is no better than guessing one value for all (rev-vdW-DF2 was 50% off, and misses). The worst was four times too high, in a perfect layer that left its fragments no free site, and 3 more layers gave no value. The 10 chances that a precursor reacts at a collision were 4.2 decades off, too high in 8, which misses, and is no better than guessing one value for all (rev-vdW-DF2 was 4.0 decades off, too high in 8, and misses). About half of those references are our estimates from the dose that saturates a face, whereas the calculation is for its best site. The 12 chances that H₂ or CH₄ reacts at a collision with a metal were 1.6 decades off, too high in 12, which passes (rev-vdW-DF2 was 1.0 decades off, too high in 10, and passes). The 43 full layers' densities were 27% off, which misses. On metals the outcome was right for 42 of 43 molecules that react on heating, and 18 of 27 that leave whole, which misses. Another 5 of its slowest cases hadn't ended. No rate was checked for a precursor of Mo, Ru or Hf, on a native oxide, or for any precursor on a layer.", "definitions": "Energies are electronic ones, in eV, with no zero-point term. A binding energy, a top and a reaction energy count from the surface and the molecule apart, and are negative where they lie lower. A reaction's top is its highest saddle, or what stands in for one, and its products may lie higher still. Its barrier is that top above the whole molecule's bound state, as it's given. No barrier was searched between that state and the gas or a path's start, so the desorption barrier is taken as the binding's size. A reaction's values are those of the site where its path was followed, and its product may lie lower at another. A table of the fastest reaction's rates takes each method's own fastest at each temperature. But on a layer each reaction's way in from the gas was followed too, and gives the top where it's the harder step. A layer's loss counts from the intact layer, with any co-reactant apart. It's that of one of the better-held molecules, so a weaker one may go sooner, and the last ones later. A method that has no value for it is given r²SCAN+rVV10's in the fates. Those and the uptakes are a freshly dosed layer's, before any co-reactant. A star marks what is bound to the surface, and ·H a molecule or ligand that has taken up a hydrogen.", "rates": {"about": "Rates are by transition-state theory, from each named method's energies on r²SCAN+rVV10's structures, with a value for each temperature. The spread is the range of the methods' logarithms. rev-vdW-DF2 and optB88-vdW are close kin, so their agreement shows little. Gases are ideal, with their translation, rigid rotation, symmetry number and spin. Calculated vibrations are r²SCAN+rVV10's harmonic ones, of the whole molecule and of the surface's light atoms that it engages. A small imaginary one counts as real, and any under 50 cm⁻¹ is raised to that. Vibrations from the clean face are r²SCAN+rVV10's harmonic ones for the same sort of state without the inhibitor, so they leave out any entropy that crowding takes. Estimated vibrations come from a rule of ours, which turns a gas's rigid motions into soft vibrations and is fitted to calculated ones, so their prefactors are only typical ones. On 919 calculated states, most of them outside that fit, it misses the free energy's thermal part by 12% on average (about 13-fold in a rate at 280 °C), and by far more with bulky ligands, so it's shifted to match a like calculated state where there is one. Every site is taken to cover 0.2 nm², to match the calculated one, to ignore its neighbours and to trap each molecule that strikes it while it's empty. Desorption follows from that by detailed balance. “At once” marks a constant over kT/h, about 10¹³ s⁻¹, where this theory fails and no spread is given. A reaction's rate is how fast an unreacted site is converted for good, if that were its only reaction. A product can fall back until its by-product leaves, or until a further step uses it up, which is assumed to take a second. Only the time that a site spends unreacted is counted, so a rate can exceed that step's. A reaction with no barrier, whose product lies below the bound molecule, is taken straight from the gas, with no wait as that molecule, so its rate is an upper limit. A layer's group that leaves as a molecule counts as lost only once it's in the gas. An H atom that splits off an arriving molecule on a metal is assumed not to return. The rate includes the wait for a molecule, so it can't exceed the collisions, and methods that all reach that limit may still differ on the barrier. Tunnelling, other conformers and a weakly bound molecule's free gliding are left out, so the spread isn't the whole error. These are single steps on an ideal face, and not rates of growth.", "celsius": [150, 250, 350], "pressures_Pa": {"precursor": 10, "inhibitor": 100, "co-reactant": 100}}, "surfaces": {"Ru(0001)": {"is": "bare Ru(0001)", "work_function_eV": {"r²SCAN+rVV10": 5.15}}, "TiO₂": {"is": "amorphous TiO₂ with 4.1 OH per nm²", "note": "This is one patch of 1.5 nm² of one glass, whose sites differ from each other and from other patches'. It has a hollow about 5 Å deep. In r²SCAN+rVV10 its three water molecules gain 1.35, 1.05 and 0.44 eV in turn, so the last is too weakly bound to stay even in moist air, and the second would probably desorb in a hot, dry reactor.", "slab's_band_edges_from_the_vacuum_eV": {"r²SCAN+rVV10": {"highest_filled": -7.82, "lowest_empty": -4.6}, "HSE06-D3(BJ)": {"highest_filled": -8.55, "lowest_empty": -4.15}}}}, "precursor_on_the_clean_surfaces": {"Ru(0001)": {"cell": "1.01 nm², 64 atoms before the gas, 3×3 k-points and 510 eV", "whole_molecule": {"held_by": "1 bond between its Ti and the face's Ru and 6 bonds between its Cl and the face's Ru", "shortest_distances_Å": {"its Ti to the face's Ru": 2.19, "its Cl to the face's Ru": 2.5}, "its_most_stretched_bond": "Ti–Cl, by 14%", "bader_charge_of_the_bound_molecule_e": -0.73, "binding_energy_eV": {"r²SCAN+rVV10": -3.53, "rev-vdW-DF2": -2.96, "optB88-vdW": -2.89, "spread": "0.64 eV (18%)"}, "vibrations": "calculated", "desorption": {"log10_prefactor_per_second_at_250_C": 17.2, "log10_rate_constant_per_second": {"r²SCAN+rVV10": [-23.6, -15.8, -10.5], "rev-vdW-DF2": [-16.8, -10.3, -5.9], "optB88-vdW": [-16.0, -9.7, -5.4], "spread": [7.6, 6.1, 5.1]}}}, "fastest_reaction_by_r²SCAN+rVV10_at_250_C": {"equation": "TiCl₄ → TiCl₃* + Cl*", "doubts": ["Some of these results are doubtful; see the notes after them."], "sort": "scission of its Ti–Cl bond", "lengths_at_its_top_Å": {"Ti–Cl, parting": 3.26}, "bader_charge_of_the_gas's_atoms_at_its_end_e": -0.66, "barrier_eV": {"r²SCAN+rVV10": 0.2, "rev-vdW-DF2": 0.19, "optB88-vdW": 0.22, "spread": "0.03 eV (15%)"}, "top_eV": {"r²SCAN+rVV10": -3.33, "rev-vdW-DF2": -2.77, "optB88-vdW": -2.67, "spread": "0.66 eV (20%)"}, "reaction_energy_eV": {"r²SCAN+rVV10": -3.55, "rev-vdW-DF2": -2.99, "optB88-vdW": -2.93, "spread": "0.62 eV (17%)"}, "vibrations": "calculated", "log10_prefactor_per_second_at_250_C": 12.8, "notes_on_the_results": {"doubts": ["By r²SCAN+rVV10 at 250 °C its product mostly falls back, so its rate rests on the assumed further step, and would be higher if that is quicker, as when its parts move apart on the metal or one of them desorbs.", "One of its bonds parts where no saddle was located, so its saddle is that of another stage."]}}, "log10_rate_of_the_fastest_reaction_per_site_per_second": {"r²SCAN+rVV10": [0.8, 0.8, 0.8], "rev-vdW-DF2": [1.0, 0.9, 0.9], "optB88-vdW": [1.1, 1.0, 0.9], "spread": [0.3, 0.2, 0.1]}}, "TiO₂": {"cell": "1.46 nm², 117 atoms before the gas, 1×1 k-points and 540 eV", "doubts": ["Some of these results are doubtful; see the notes after them."], "whole_molecule": {"held_by": "2 bonds between its Ti and the face's O and 1 bond between its Cl and the face's Ti", "shortest_distances_Å": {"its Ti to the face's O": 2.02, "its Cl to the face's Ti": 2.48}, "its_most_stretched_bond": "Ti–Cl, by 22%", "bader_charge_of_the_bound_molecule_e": -0.09, "binding_energy_eV": {"r²SCAN+rVV10": -1.56, "rev-vdW-DF2": -1.23, "optB88-vdW": -1.43, "HSE06-D3(BJ)": -1.8, "ωB97M-V": -1.59, "spread": "0.57 eV (37%)"}, "vibrations": "calculated", "desorption": {"log10_prefactor_per_second_at_250_C": 17.6, "log10_rate_constant_per_second": {"r²SCAN+rVV10": [0.4, 3.7, 6.0], "rev-vdW-DF2": [4.4, 7.0, 8.7], "optB88-vdW": [2.0, 5.0, 7.0], "HSE06-D3(BJ)": [-2.4, 1.4, 4.0], "ωB97M-V": [0.1, 3.5, 5.7], "spread": [6.8, 5.6, 4.7]}}}, "fastest_reaction_by_r²SCAN+rVV10_at_250_C": {"equation": "O–H* + TiCl₄ → O–TiCl₃* + HCl", "doubts": ["Some of these results are doubtful; see the notes after them."], "sort": "exchange of its Cl with the face's O–H", "lengths_at_its_top_Å": {"O–H, parting": 1.33, "H–Cl, forming": 1.46, "Ti–O, forming": 1.98}, "barrier_eV": {"r²SCAN+rVV10": 0.48, "rev-vdW-DF2": 0.42, "optB88-vdW": 0.43, "HSE06-D3(BJ)": 0.5, "ωB97M-V": 0.6, "spread": "0.18 eV (38%)"}, "top_eV": {"r²SCAN+rVV10": -1.08, "rev-vdW-DF2": -0.8, "optB88-vdW": -1.0, "HSE06-D3(BJ)": -1.3, "ωB97M-V": -0.98, "spread": "0.50 eV (46%)"}, "reaction_energy_with_the_by_product_in_the_gas_eV": {"r²SCAN+rVV10": -0.79, "rev-vdW-DF2": -0.64, "optB88-vdW": -0.76, "HSE06-D3(BJ)": -1.06, "ωB97M-V": -0.86, "spread": "0.42 eV (53%)"}, "desorption_barrier_of_the_by_product_eV": {"r²SCAN+rVV10": 0.48, "rev-vdW-DF2": 0.38, "optB88-vdW": 0.49, "HSE06-D3(BJ)": 0.46, "ωB97M-V": 0.47, "spread": "0.11 eV (23%)"}, "vibrations": "calculated", "log10_prefactor_per_second_at_250_C": 13.1, "notes_on_the_results": {"doubts": ["One of its bonds parts where no saddle was located, so its saddle is that of another stage."]}}, "log10_rate_of_the_fastest_reaction_per_site_per_second": {"r²SCAN+rVV10": [4.3, 4.2, 4.2], "rev-vdW-DF2": [4.3, 4.2, 4.2], "optB88-vdW": [4.3, 4.2, 4.2], "HSE06-D3(BJ)": [4.3, 4.2, 4.2], "ωB97M-V": [4.3, 4.2, 4.2], "spread": [0.0, 0.0, 0.0]}, "other_reactions": [{"equation": "TiCl₄ → TiCl₃* + Cl*", "r²SCAN+rVV10": {"reaction_energy_eV": -1.22}, "notes_on_the_results": {"doubts": ["At 250 °C its product mostly falls back."]}}], "notes_on_the_results": {"doubts": ["The bound molecule has a bond far longer than in the gas (Ti–Cl, by 22%), so it's only loosely called whole."]}}}, "inhibitor_on_the_clean_surfaces": {"Ru(0001)": {"cell": "1.01 nm², 64 atoms before the gas, 3×3 k-points and 510 eV", "whole_molecule": {"held_by": "3 bonds between its C and the face's Ru and 1 bond between its N and the face's Ru", "shortest_distances_Å": {"its C to the face's Ru": 2.15, "its N to the face's Ru": 2.21}, "its_most_stretched_bond": "C–C, by 4%", "bader_charge_of_the_bound_molecule_e": -0.29, "binding_energy_eV": {"r²SCAN+rVV10": -3.48, "rev-vdW-DF2": -3.03, "optB88-vdW": -2.75, "spread": "0.73 eV (21%)"}, "vibrations": "calculated", "desorption": {"log10_prefactor_per_second_at_250_C": 19.0, "log10_rate_constant_per_second": {"r²SCAN+rVV10": [-22.2, -14.3, -8.9], "rev-vdW-DF2": [-16.8, -10.0, -5.3], "optB88-vdW": [-13.5, -7.2, -3.0], "spread": [8.7, 7.1, 5.9]}}}, "fastest_reaction_by_r²SCAN+rVV10_at_250_C": {"equation": "aniline → NHPh* + H*, by N–H scission", "doubts": ["Some of these results are doubtful; see the notes after them."], "sort": "scission of its N–H bond", "lengths_at_its_top_Å": {"N–H, parting": 1.45}, "bader_charge_of_the_gas's_atoms_at_its_end_e": -1.01, "barrier_eV": {"r²SCAN+rVV10": 0.95, "rev-vdW-DF2": 0.91, "optB88-vdW": 0.94, "spread": "0.04 eV (4%)"}, "top_eV": {"r²SCAN+rVV10": -2.53, "rev-vdW-DF2": -2.12, "optB88-vdW": -1.8, "spread": "0.73 eV (29%)"}, "reaction_energy_eV": {"r²SCAN+rVV10": -3.47, "rev-vdW-DF2": -3.03, "optB88-vdW": -2.73, "spread": "0.74 eV (21%)"}, "vibrations": "calculated and estimated", "log10_prefactor_per_second_at_250_C": 13.3, "notes_on_the_results": {"doubts": ["By r²SCAN+rVV10 at 250 °C its H could return within a second, so its rate holds only if that H is carried off.", "Its reaction energy is that of a lower form of the product, to which no way was calculated."]}}, "log10_rate_of_the_fastest_reaction_per_site_per_second": {"r²SCAN+rVV10": [4.1, 5.3, 5.3], "rev-vdW-DF2": [4.6, 5.3, 5.3], "optB88-vdW": [4.2, 5.3, 5.3], "spread": [0.5, 0.0, 0.0]}, "other_reactions": [{"equation": "aniline → C₆H₆N* + H*, by C–H scission", "r²SCAN+rVV10": {"reaction_energy_eV": -3.14}}]}, "TiO₂": {"cell": "1.46 nm², 117 atoms before the gas, 1×1 k-points and 540 eV", "whole_molecule": {"held_by": "1 bond between its N and the face's Ti", "shortest_distances_Å": {"its N to the face's Ti": 2.33}, "bader_charge_of_the_bound_molecule_e": 0.12, "binding_energy_eV": {"r²SCAN+rVV10": -1.3, "rev-vdW-DF2": -1.12, "optB88-vdW": -1.36, "HSE06-D3(BJ)": -1.45, "ωB97M-V": -1.37, "spread": "0.33 eV (25%)"}, "vibrations": "calculated", "desorption": {"log10_prefactor_per_second_at_250_C": 17.9, "log10_rate_constant_per_second": {"r²SCAN+rVV10": [3.9, 6.6, 8.4], "rev-vdW-DF2": [6.1, 8.4, 9.9], "optB88-vdW": [3.3, 6.1, 8.0], "HSE06-D3(BJ)": [2.2, 5.2, 7.2], "ωB97M-V": [3.1, 5.9, 7.8], "spread": [3.9, 3.2, 2.7]}}}, "fastest_reaction_by_r²SCAN+rVV10_at_250_C": {"equation": "OH* + aniline → NHPh* + H₂O", "sort": "condensation of its N–H with the face's O–H group", "lengths_at_its_top_Å": {"N–H, parting": 1.33, "H–O, forming": 1.2, "Ti–N, forming": 2.13}, "barrier_eV": {"r²SCAN+rVV10": 1.1, "rev-vdW-DF2": 1.05, "optB88-vdW": 1.11, "HSE06-D3(BJ)": 1.08, "ωB97M-V": 1.28, "spread": "0.23 eV (21%)"}, "top_eV": {"r²SCAN+rVV10": -0.2, "rev-vdW-DF2": -0.07, "optB88-vdW": -0.25, "HSE06-D3(BJ)": -0.37, "ωB97M-V": -0.09, "spread": "0.30 eV (150%)"}, "reaction_energy_with_the_by_product_in_the_gas_eV": {"r²SCAN+rVV10": 0.05, "rev-vdW-DF2": 0.08, "optB88-vdW": -0.09, "HSE06-D3(BJ)": -0.19, "ωB97M-V": 0.05, "spread": "0.27 eV"}, "desorption_barrier_of_the_by_product_eV": {"r²SCAN+rVV10": 0.86, "rev-vdW-DF2": 0.71, "optB88-vdW": 0.77, "HSE06-D3(BJ)": 0.79, "ωB97M-V": 0.84, "spread": "0.15 eV (17%)"}, "vibrations": "calculated", "log10_prefactor_per_second_at_250_C": 12.6}, "log10_rate_of_the_fastest_reaction_per_site_per_second": {"r²SCAN+rVV10": [0.8], "rev-vdW-DF2": [0.8, 0.7, 0.6], "optB88-vdW": [0.8, 2.3, 2.0], "HSE06-D3(BJ)": [1.2, 3.2, 3.0], "ωB97M-V": [-1.1, 0.8, 0.8]}, "other_reactions": [{"equation": "aniline → aniline*, which only swaps a proton with the face", "doubts": ["Some of these results are doubtful; see the notes after them."], "r²SCAN+rVV10": {"reaction_energy_eV": -1.22}, "notes_on_the_results": {"doubts": ["At 250 °C its product mostly falls back.", "Its saddle is very loose, or another motion's.", "Bonds other than its own changed too, and the energies include that.", "Its product is the whole molecule again, so its energy is no scission's, and its rate is only that of the swap."]}}]}}, "inhibitor_layers": {"Ru(0001)": {"form": "a layer of C₆H₆N from aniline, held by N–Ru and C–Ru bonds (aniline → C₆H₆N* + ½ H₂)", "molecules_in_the_cell": 3, "height_Å": 2.6, "bonds_to_the_face": {"N–Ru": {"for_each_molecule": 1.0, "mean_Å": 2.14}, "C–Ru": {"for_each_molecule": 4.7, "mean_Å": 2.28}}, "share_of_the_face_hidden_from_above": 0.74, "widest_opening_from_above_Å": 3.6, "widest_opening_with_one_missing_Å": 6.8, "energy_of_adding_the_first_eV": {"r²SCAN+rVV10": -2.85, "rev-vdW-DF2": -2.47, "optB88-vdW": -2.26, "spread": "0.59 eV (21%)"}, "loss_by_H₂O": {"equation": "C₆H₆N* + H₂O → aniline + OH*", "doubts": ["Some of these results are doubtful; see the notes after them."], "top_eV": {"rev-vdW-DF2": -0.77, "optB88-vdW": -0.76}, "note": "In r²SCAN+rVV10 its top is crossed far faster than this, and the rate is set by the escape of what leaves.", "reaction_energy_with_the_by_product_adsorbed_eV": {"rev-vdW-DF2": -0.86, "optB88-vdW": -0.87}, "reaction_energy_with_the_by_product_in_the_gas_eV": {"r²SCAN+rVV10": 2.12, "rev-vdW-DF2": 1.84, "optB88-vdW": 1.59, "spread": "0.53 eV (25%)"}, "the_same_with_the_product_settled_to_a_lower_form_which_the_rates_do_not_use_eV": {"r²SCAN+rVV10": 1.93, "rev-vdW-DF2": 1.71, "optB88-vdW": 1.5, "spread": "0.43 eV (22%)"}, "vibrations": "calculated", "notes_on_the_results": {"doubts": ["The layer is crowded, in that its weakest molecule gains 0.5 eV less than a lone one in r²SCAN+rVV10. Any one molecule's loss can relieve that, so a fast loss may only thin the layer."]}}}, "TiO₂": {"form": "a layer of C₆H₆N from aniline, held by N–Ti bonds, in place of some of the face's OH (aniline + OH* → C₆H₆N* + H₂O)", "molecules_in_the_cell": 4, "molecules_per_nm2": 2.7, "height_Å": 3.8, "bonds_to_the_face": {"N–Ti": {"for_each_molecule": 1.2, "mean_Å": 2.01}}, "hydrogen_bonds": {"its N–H to the face's O": {"for_each_molecule": 0.2}}, "share_of_the_face_hidden_from_above": 0.73, "widest_opening_from_above_Å": 3.9, "widest_opening_with_one_missing_Å": 6.5, "face's_protons_left_in_the_cell": {"O–H": 2}, "energy_of_adding_the_first_eV": {"r²SCAN+rVV10": 0.05, "rev-vdW-DF2": 0.08, "optB88-vdW": -0.09, "HSE06-D3(BJ)": -0.2, "spread": "0.28 eV"}, "loss_by_heat": {"equation": "C₆H₆N* + H* → aniline", "doubts": ["The step C₆H₆N* + H* → aniline uses up a cell's 2 remaining acidic H, so by itself it can take at most 2 of its 4 molecules, and only thins the layer.", "Some of these results are doubtful; see the notes after them."], "top_eV": {"r²SCAN+rVV10": 0.55, "rev-vdW-DF2": 0.5, "optB88-vdW": 0.49, "HSE06-D3(BJ)": 0.6, "spread": "0.11 eV (20%)"}, "note": "In r²SCAN+rVV10 its top is crossed far faster than this, and the rate is set by the escape of what leaves.", "reaction_energy_with_the_by_product_adsorbed_eV": {"r²SCAN+rVV10": -0.29, "rev-vdW-DF2": -0.25, "optB88-vdW": -0.29, "HSE06-D3(BJ)": -0.29, "spread": "0.04 eV (14%)"}, "reaction_energy_with_the_by_product_in_the_gas_eV": {"r²SCAN+rVV10": 1.14, "rev-vdW-DF2": 0.97, "optB88-vdW": 1.19, "HSE06-D3(BJ)": 1.33, "spread": "0.36 eV (32%)"}, "vibrations": "calculated", "log10_rate_per_molecule_per_second": {"r²SCAN+rVV10": [2.7, 5.7, 7.6], "rev-vdW-DF2": [5.3, 7.7, 9.1], "optB88-vdW": [2.2, 5.2, 7.3], "HSE06-D3(BJ)": [0.4, 3.8, 6.1], "spread": [4.9, 3.9, 3.0]}, "notes_on_the_results": {"doubts": ["The layer is crowded, in that its weakest molecule gains 0.3 eV less than a lone one in r²SCAN+rVV10. Any one molecule's loss can relieve that, so a fast loss may only thin the layer."]}}, "loss_by_H₂O": {"equation": "C₆H₆N* + H₂O → aniline + OH*", "doubts": ["Some of these results are doubtful; see the notes after them."], "top_eV": {"r²SCAN+rVV10": -0.2, "rev-vdW-DF2": -0.08, "optB88-vdW": -0.16, "HSE06-D3(BJ)": -0.07, "spread": "0.13 eV (65%)"}, "reaction_energy_with_the_by_product_in_the_gas_eV": {"r²SCAN+rVV10": -0.15, "rev-vdW-DF2": -0.18, "optB88-vdW": -0.06, "HSE06-D3(BJ)": 0.0, "spread": "0.18 eV (120%)"}, "vibrations": "calculated", "notes_on_the_results": {"doubts": ["Another proposed path, which might be lower, came to nothing in DFT.", "The layer is crowded, in that its weakest molecule gains 0.3 eV less than a lone one in r²SCAN+rVV10. Any one molecule's loss can relieve that, so a fast loss may only thin the layer."]}}, "notes_on_the_results": {"doubts": ["At 200 °C, with the inhibitor at 100 Pa and what it gives off at 0.1 Pa, this layer's free energy is about 0.9 eV a cell above that of a layer of 1 molecule, by r²SCAN+rVV10 and a lone molecule's thermal terms. So it would fill only with more of the inhibitor, or less of that gas."]}}}, "precursor_on_a_full_layer": {"Ru(0001)": {"cell": "1.57 nm², with 139 atoms in the slab and its layer, 2×2 k-points and a cutoff of 510 eV", "not_searched": ["No further reaction was searched, since in the learned potential the precursor reacts freely with the face itself."], "whole_molecule": {"held_by": "bonding of its Ti to the face's Ru, bonding of its Cl to the face's Ru and hydrogen bonding of its Cl to an inhibitor's H", "shortest_distances_Å": {"its Cl to the face's Ru": 2.47, "its Ti to the face's Ru": 2.32}, "height_of_its_Ti_above_the_undisturbed_layer's_highest_heavy_atom_Å": 0.0, "bader_charge_of_the_bound_molecule_e": -0.74, "binding_energy_eV": {"r²SCAN+rVV10": -2.79, "rev-vdW-DF2": -2.26, "optB88-vdW": -2.26, "spread": "0.53 eV (19%)"}, "vibrations": "estimated", "desorption": {"log10_prefactor_per_second_at_250_C": 17.5, "log10_rate_constant_per_second": {"r²SCAN+rVV10": [-15.1, -8.8, -4.6], "rev-vdW-DF2": [-8.8, -3.7, -0.3], "optB88-vdW": [-8.7, -3.7, -0.3], "spread": [6.4, 5.1, 4.3]}}}, "fastest_reaction_by_r²SCAN+rVV10_at_250_C": {"equation": "TiCl₄ → TiCl₃* + Cl*", "doubts": ["Some of these results are doubtful; see the notes after them."], "sort": "scission of its Ti–Cl bond", "lengths_at_its_top_Å": {"Ti–Cl, parting": 2.86}, "barrier_eV": {"r²SCAN+rVV10": 0.04, "rev-vdW-DF2": 0.05, "optB88-vdW": 0.06, "spread": "0.02 eV"}, "top_eV": {"r²SCAN+rVV10": -2.76, "rev-vdW-DF2": -2.21, "optB88-vdW": -2.2, "spread": "0.56 eV (20%)"}, "reaction_energy_eV": {"r²SCAN+rVV10": -2.91, "rev-vdW-DF2": -2.36, "optB88-vdW": -2.32, "spread": "0.59 eV (20%)"}, "vibrations": "from the clean face and estimated", "log10_prefactor_per_second_at_250_C": 13.1, "notes_on_the_results": {"doubts": ["By r²SCAN+rVV10 at 250 °C its product mostly falls back, so its rate rests on the assumed further step, and would be higher if that is quicker."]}}, "log10_rate_of_the_fastest_reaction_per_site_per_second": {"r²SCAN+rVV10": [1.8, 1.5], "rev-vdW-DF2": [1.5, 1.4, 1.3], "optB88-vdW": [1.1, 1.1, 1.1]}, "other_reactions": [{"equation": "TiCl₄ → its products* (Ti–Cl parted)", "doubts": ["Some of these results are doubtful; see the notes after them."], "r²SCAN+rVV10": {"reaction_energy_eV": -2.69}, "notes_on_the_results": {"doubts": ["No barrier was found.", "At 250 °C its product mostly falls back.", "That nothing hinders its way from the gas is the learned potential's finding alone."]}}]}, "TiO₂": {"note": "These take the layer as given, though r²SCAN+rVV10 doesn't show it to stay at 150 or 250 or 350 °C.", "cell": "1.46 nm², with 161 atoms in the slab and its layer, 1×1 k-points and a cutoff of 540 eV", "not_searched": ["The clean face's reaction TiCl₄ → TiCl₃* + Cl* wasn't searched here."], "whole_molecule": {"held_by": "bonding of its Ti to the face's O, bonding of its Ti to an inhibitor's N and bonding of its Cl to the face's Ti", "shortest_distances_Å": {"its Cl to the face's Ti": 2.55, "its Ti to an inhibitor's N": 2.18, "its Ti to the face's O": 2.02}, "height_of_its_Ti_above_the_undisturbed_layer's_highest_heavy_atom_Å": -2.9, "bader_charge_of_the_bound_molecule_e": -0.21, "binding_energy_eV": {"r²SCAN+rVV10": -1.87, "rev-vdW-DF2": -1.57, "optB88-vdW": -1.92, "HSE06-D3(BJ)": -2.25, "spread": "0.68 eV (36%)"}, "vibrations": "estimated", "desorption": {"log10_prefactor_per_second_at_250_C": 16.3, "log10_rate_constant_per_second": {"r²SCAN+rVV10": [-5.4, -1.3], "rev-vdW-DF2": [4.0], "optB88-vdW": [-6.0, -1.7, 1.2], "HSE06-D3(BJ)": [-9.9, -4.9, -1.5]}}}, "fastest_reaction_by_r²SCAN+rVV10_at_250_C": {"sort": "exchange of its Cl with the face's O–H", "lengths_at_its_top_Å": {"O–H, parting": 2.23, "H–Cl, forming": 1.3, "Ti–O, forming": 1.95}, "barrier_eV": {"r²SCAN+rVV10": 0.84, "rev-vdW-DF2": 0.74, "optB88-vdW": 0.72, "HSE06-D3(BJ)": 0.84, "spread": "0.12 eV (14%)"}, "top_eV": {"r²SCAN+rVV10": -1.04, "rev-vdW-DF2": -0.84, "optB88-vdW": -1.2, "HSE06-D3(BJ)": -1.41, "spread": "0.57 eV (55%)"}, "reaction_energy_with_the_by_product_in_the_gas_eV": {"r²SCAN+rVV10": -0.7, "rev-vdW-DF2": -0.6, "optB88-vdW": -0.84, "HSE06-D3(BJ)": -1.11, "spread": "0.51 eV (73%)"}, "desorption_barrier_of_the_by_product_eV": {"r²SCAN+rVV10": 0.33, "rev-vdW-DF2": 0.25, "optB88-vdW": 0.38, "HSE06-D3(BJ)": 0.3, "spread": "0.13 eV (39%)"}, "vibrations": "calculated and from the clean face and estimated", "log10_prefactor_per_second_at_250_C": 13.1}, "log10_rate_of_the_fastest_reaction_per_site_per_second": {"r²SCAN+rVV10": [1.7, 3.9, 4.2], "rev-vdW-DF2": [3.6, 4.2, 4.2], "optB88-vdW": [2.9, 4.2, 4.2], "HSE06-D3(BJ)": [2.0, 3.9, 4.2], "spread": [0.3, 0.0]}}}, "precursor_on_a_layer_with_one_molecule_missing": {"Ru(0001)": {"cell": "1.57 nm², with 126 atoms in the slab and its layer, 2×2 k-points and a cutoff of 510 eV", "not_searched": ["No further reaction was searched, since in the learned potential the precursor reacts freely with the face itself."], "whole_molecule": {"held_by": "bonding of its Ti to the face's Ru and bonding of its Cl to the face's Ru", "shortest_distances_Å": {"its Cl to the face's Ru": 2.43, "its Ti to the face's Ru": 2.29}, "height_of_its_Ti_above_the_undisturbed_layer's_highest_heavy_atom_Å": 0.0, "bader_charge_of_the_bound_molecule_e": -0.76, "binding_energy_eV": {"r²SCAN+rVV10": -3.43, "rev-vdW-DF2": -2.9, "optB88-vdW": -2.93, "spread": "0.53 eV (15%)"}, "vibrations": "estimated", "desorption": {"log10_prefactor_per_second_at_250_C": 17.5, "log10_rate_constant_per_second": {"r²SCAN+rVV10": [-22.6, -14.9, -9.7], "rev-vdW-DF2": [-16.4, -9.9, -5.5], "optB88-vdW": [-16.7, -10.1, -5.7], "spread": [6.2, 5.0, 4.2]}}}, "fastest_reaction_by_r²SCAN+rVV10_at_250_C": {"equation": "TiCl₄ → its products* (Ti–Cl parted)", "doubts": ["Some of these results are doubtful; see the notes after them."], "sort": "the reaction of a pose as DFT relaxed it", "reaction_energy_eV": {"r²SCAN+rVV10": -3.6, "rev-vdW-DF2": -3.0, "optB88-vdW": -2.97, "spread": "0.63 eV (17%)"}, "vibrations": "estimated", "notes_on_the_results": {"doubts": ["No barrier was found on the path to its product, so its rate is an upper limit.", "That nothing hinders its way from the gas is the learned potential's finding alone."]}}, "log10_rate_of_the_fastest_reaction_per_site_per_second": {"r²SCAN+rVV10": [4.3, 4.2, 4.2], "rev-vdW-DF2": [4.3, 4.2, 4.2], "optB88-vdW": [4.3, 4.2, 4.2], "spread": [0.0, 0.0, 0.0]}}, "TiO₂": {"note": "These take the layer as given, though r²SCAN+rVV10 doesn't show it to stay at 150 or 250 or 350 °C.", "cell": "1.46 nm², with 150 atoms in the slab and its layer, 1×1 k-points and a cutoff of 540 eV", "not_searched": ["The clean face's reaction TiCl₄ → TiCl₃* + Cl* wasn't searched here."], "whole_molecule": {"held_by": "bonding of its Ti to the face's O, bonding of its Ti to an inhibitor's N and bonding of its Cl to the face's Ti", "shortest_distances_Å": {"its Cl to the face's Ti": 2.56, "its Ti to an inhibitor's N": 2.18, "its Ti to the face's O": 2.03}, "height_of_its_Ti_above_the_undisturbed_layer's_highest_heavy_atom_Å": -2.6, "bader_charge_of_the_bound_molecule_e": -0.19, "binding_energy_eV": {"r²SCAN+rVV10": -1.94, "rev-vdW-DF2": -1.63, "optB88-vdW": -1.97, "HSE06-D3(BJ)": -2.31, "spread": "0.68 eV (35%)"}, "vibrations": "estimated", "desorption": {"log10_prefactor_per_second_at_250_C": 16.9, "log10_rate_constant_per_second": {"r²SCAN+rVV10": [-6.7, -2.1, 0.9], "rev-vdW-DF2": [-2.9, 0.9, 3.4], "optB88-vdW": [-6.9, -2.4, 0.7], "HSE06-D3(BJ)": [-11.0, -5.6, -2.0], "spread": [8.1, 6.5, 5.4]}}}, "fastest_reaction_by_r²SCAN+rVV10_at_250_C": {"doubts": ["Some of these results are doubtful; see the notes after them."], "sort": "exchange of its Cl with the face's O–H", "lengths_at_its_top_Å": {"O–H, parting": 1.21, "H–Cl, forming": 1.55, "Ti–O, forming": 2.04}, "barrier_eV": {"r²SCAN+rVV10": 0.98, "rev-vdW-DF2": 0.84, "optB88-vdW": 0.95, "HSE06-D3(BJ)": 1.14, "spread": "0.30 eV (31%)"}, "top_eV": {"r²SCAN+rVV10": -0.96, "rev-vdW-DF2": -0.79, "optB88-vdW": -1.02, "HSE06-D3(BJ)": -1.17, "spread": "0.38 eV (40%)"}, "reaction_energy_with_the_by_product_in_the_gas_eV": {"r²SCAN+rVV10": -0.77, "rev-vdW-DF2": -0.7, "optB88-vdW": -0.86, "HSE06-D3(BJ)": -1.05, "spread": "0.35 eV (45%)"}, "desorption_barrier_of_the_by_product_eV": {"r²SCAN+rVV10": 0.37, "rev-vdW-DF2": 0.33, "optB88-vdW": 0.41, "HSE06-D3(BJ)": 0.39, "spread": "0.08 eV (22%)"}, "vibrations": "calculated and from the clean face and estimated", "log10_prefactor_per_second_at_250_C": 13.1, "notes_on_the_results": {"doubts": ["Other bonds changed too, or an inhibitor was pushed up, and the energies include that."]}}, "log10_rate_of_the_fastest_reaction_per_site_per_second": {"r²SCAN+rVV10": [1.1, 3.5, 4.1], "rev-vdW-DF2": [3.1, 4.2, 4.2], "optB88-vdW": [1.7, 3.8, 4.2], "HSE06-D3(BJ)": [-0.4, 2.1, 3.7], "spread": [3.5, 2.1, 0.5]}}}, "comparison": {"about": "These are calculated steps on ideal slabs, and no forecast of whether or where a film grows, even where the methods agree. A rule that we built on such steps called 22 of 50 published cases of selective deposition rightly (44%), where always saying “no selectivity” gets 25. What follows comes from the same states as the rates above. The precursor's uptake is how often an empty site gains it for at least a second. Where the bound molecule stays that long, every collision is assumed to count, less any that a calculated saddle before that state turns back. Otherwise it's the collisions times the chance of its likeliest reaction that leaves its central atom there. It has a range where a product can fall back or carry that atom off, or where the whole molecule, if it ignored its neighbours, would fill most sites but leaves within a second, as the further step that uses that state up takes a second or no time. Where r²SCAN+rVV10 has a by-product leave within that second, its calculated exit is the further step, and gives no range. By our own criterion the inhibitor stays where a lone molecule takes the layer's form within 100 s at 100 Pa, and then can't return to the gas within a second. A form that loses an H to a metal, or an acidic one to a bare metallic nitride's N or a metal's adsorbed O (whose hop to the metal is assumed), stays instead unless it's over 0.2 eV uphill in free energy, with that H adsorbed or gone as H₂ at 0.1 Pa, and always where we lack the H's energy. The layer is then taken to be complete, unless heat removes one of its molecules, or takes one over the top of a scission on a metal (other than a β hydrogen's), within a second, which may only thin it, and the precursor then has no rate. Nor has it where a form that wouldn't last crosses such a top, or loses one of two fragments other than H, sooner than it returns to the gas. Otherwise, where no form stays the surface is taken to be clean, though a few molecules may still break there, and where only another form does, whose layer wasn't calculated, the precursor has no rate. A layer is full by our own cut-off on what a further molecule gains, and a missing molecule's site is as it was before the inhibitor came. Further bonds, cross-links and reactions of a molecule's leftover ligands are left out, and only a few sorts of loss were searched. A form that has given off a by-product is assumed not to return, though on a hydroxylated oxide it might, by taking a neighbouring OH's proton.", "the_inhibitor's_fate": {"Ru(0001)": {"note": "These leave out its decomposition, which has no calculated rate.", "r²SCAN+rVV10": ["stays unless it decomposes", "stays unless it decomposes", "stays unless it decomposes"], "rev-vdW-DF2": ["stays unless it decomposes", "stays unless it decomposes", "stays unless it decomposes"], "optB88-vdW": ["stays unless it decomposes", "stays unless it decomposes", "stays unless it decomposes"]}, "TiO₂": {"r²SCAN+rVV10": ["is thinned by heat", "is thinned by heat", "is thinned by heat"], "rev-vdW-DF2": ["is thinned by heat", "is thinned by heat", "is thinned by heat"], "optB88-vdW": ["is thinned by heat", "is thinned by heat", "is thinned by heat"], "HSE06-D3(BJ)": ["is thinned by heat", "is thinned by heat", "is thinned by heat"], "ωB97M-V": ["is thinned by heat", "is thinned by heat", "is thinned by heat"]}}, "log10_of_the_precursor's_uptake_on_Ru(0001)_over_that_on_TiO₂": {"without the inhibitor": {"r²SCAN+rVV10": [0.0, 0.0, 0.0], "rev-vdW-DF2": [0.0, 0.0, 0.0], "optB88-vdW": [0.0, 0.0, 0.0], "spread": [0.0, 0.0, 0.0]}}, "at_250_C": {"the inhibitor": "By r²SCAN+rVV10, on Ru(0001) the inhibitor stays unless it decomposes, and on TiO₂ it is thinned by heat. On Ru(0001) one more molecule would still lower the free energy, by about 0.2 eV, so a real layer may be denser, and may block better. On Ru(0001) no rate is given for the layer's loss by heat. On TiO₂ heat removes a better-held molecule of the layer in about 10^-6 s (C₆H₆N* + H* → aniline, +1.1 eV), but that uses up the acidic H, and so only thins it. What that leaves can differ from the calculated gap. On TiO₂ H₂O removes a better-held molecule of the layer in very roughly 10^-4 s (C₆H₆N* + H₂O → aniline + OH*, -0.2 eV). What that leaves can differ from the calculated gap.", "without the inhibitor": "By r²SCAN+rVV10, on Ru(0001) the precursor binds by 3.5 eV and stays, and is assumed to be taken up at every collision, which is an upper limit, as any barrier on its way in is left out. On TiO₂ the precursor is taken up by reacting (O–H* + TiCl₄ → O–TiCl₃* + HCl), at about 10^4 s⁻¹. On TiO₂ part of that reaction's way has no calculated top, so the rate may be too high. Its calculated uptake is within tenfold on the two by all 3 methods. It's over 1 s⁻¹ on both by all 3 methods."}}}